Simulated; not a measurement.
{"formula": "Ca3Ge(SO4)2(OH)6·3H2O", "space_group": "P6_3/mmc", "property": "phonon spectrum", "method": {"name": "harmonic phonons by finite displacements in r²SCAN", "program": "The DFT code for the forces and phonopy 4.13 for the interpolation, with our own scripts for the force constants and sums", "known_error": "In our tests of r²SCAN on insulators without moments, the highest optical frequency at Γ, without any longitudinal shift, was typically 1.3% from the measured one (91 crystals) and the entropy at 298 K 1.2% (62), with nine in ten within about 6 and 4%, but one soft polar mode was 30% too low."}, "notes": ["The force constants are from frozen waves at 4 distinct wavevectors, on a superlattice that is at least 16 Å across.", "The LO–TO splitting is from Born charges and ε∞ found by perturbation theory with r²SCAN.", "The optical frequencies at Γ are without the shift of the longitudinal modes.", "The sums over the modes are given whether or not the crystal survives to each temperature, and leave out anharmonicity and thermal expansion.", "An instability between the calculated wavevectors could be missed, as could a weak one to a uniform strain.", "The Debye temperature is that of a Debye spectrum with the same mean frequency, and can lie far from the usual one, which rests on the sound waves.", "The dispersion's lines are in the reciprocal axes of the conventional cell, and run from Γ up to the wave that doubles the primitive cell. A point with * is interpolated, which is least sure for the lowest branches, and can make a real mode imaginary. At ζ = 0 the longitudinal modes have their shift for that direction. Only the lowest and the highest modes are listed, and … stands for the rest.", "The remaining notes are on the crystal's structure and ground state.", "The gap in r²SCAN is typically 20 to 30% too narrow, by our tests."], "structure": {"cell": {"a": 8.486, "c": 10.824}, "sites": [["Ca", "6h", 0.1517, 0.3034, 0.25], ["Ge", "2a", 0, 0, 0], ["H", "12k", 0.156, 0.312, 0.5598], ["H", "12k", 0.4492, 0.8984, 0.6809], ["S", "4f", "1/3", "2/3", 0.0254], ["O", "4f", "1/3", "2/3", 0.6118], ["O", "6h", 0.508, 0.016, 0.25], ["O", "12k", 0.101, 0.202, 0.6099], ["O", "12k", 0.2382, 0.4764, 0.0685]], "relaxed_in": "r²SCAN", "starting_structure": "a measured one from the Crystallography Open Database"}, "values": {"has_imaginary_modes": false, "highest_frequency_cm-1": 3624, "optical_frequencies_at_gamma_cm-1": [61, 85, 88, 88, 88, 92, 92, 100, 112, 112, 117, 117, 123, 123, 124, 124, 128, 130, 130, 130, 133, 137, 137, 151, 151, 151, 153, 153, 156, 160, 160, 160, 170, 171, 171, 171, 173, 173, 190, 205, 205, 205, 211, 211, 218, 218, 220, 220, 222, 223, 244, 244, 250, 250, 252, 252, 255, 259, 261, 261, 269, 270, 270, 272, 273, 280, 282, 282, 283, 283, 296, 307, 307, 341, 343, 343, 353, 353, 367, 367, 370, 370, 376, 376, 381, 381, 393, 393, 394, 400, 423, 440, 440, 447, 447, 450, 450, 457, 457, 460, 460, 460, 460, 478, 478, 511, 511, 535, 535, 559, 579, 580, 580, 586, 602, 616, 616, 617, 618, 618, 620, 621, 621, 621, 621, 623, 633, 648, 651, 651, 672, 672, 708, 708, 719, 721, 751, 751, 756, 756, 759, 759, 786, 826, 843, 853, 853, 872, 872, 1014, 1015, 1015, 1015, 1043, 1043, 1053, 1055, 1061, 1061, 1064, 1064, 1065, 1069, 1075, 1075, 1138, 1149, 1149, 1154, 1155, 1155, 1158, 1158, 1167, 1171, 1171, 1212, 1652, 1652, 1659, 1659, 1699, 1700, 3516, 3516, 3516, 3516, 3527, 3527, 3528, 3528, 3544, 3548, 3551, 3554, 3554, 3556, 3556, 3557, 3557, 3558, 3558, 3559, 3591, 3593, 3599, 3610], "highest_longitudinal_frequency_at_gamma_cm-1": 3624, "frequencies_at_zone_boundary_cm-1": {"M": [52, 70, 76, 86, 87, 88, 90, 92, 93, 94, 107, 107, 109, 114, 114, 115, 119, 120, 123, 124, 127, 127, 134, 135, 137, 139, 140, 143, 147, 151, 154, 159, 162, 165, 166, 166, 168, 172, 180, 182, 185, 193, 200, 204, 210, 213, 221, 221, 222, 228, 228, 232, 233, 237, 237, 243, 247, 248, 250, 254, 258, 261, 261, 262, 263, 265, 273, 273, 278, 278, 280, 281, 283, 299, 307, 310, 340, 342, 353, 353, 356, 365, 368, 376, 378, 380, 381, 383, 392, 395, 396, 403, 409, 414, 415, 418, 441, 447, 450, 455, 455, 456, 458, 459, 465, 468, 480, 484, 507, 510, 531, 543, 555, 577, 577, 585, 599, 608, 616, 616, 618, 619, 620, 621, 623, 624, 624, 626, 626, 627, 629, 653, 665, 684, 710, 710, 711, 718, 721, 727, 734, 753, 761, 777, 777, 783, 830, 835, 856, 861, 870, 879, 1014, 1014, 1015, 1015, 1026, 1029, 1043, 1045, 1045, 1059, 1065, 1077, 1080, 1096, 1098, 1111, 1129, 1136, 1143, 1147, 1152, 1153, 1161, 1171, 1172, 1173, 1176, 1223, 1652, 1659, 1660, 1663, 1698, 1699, 3516, 3516, 3516, 3516, 3527, 3528, 3531, 3531, 3544, 3546, 3550, 3551, 3554, 3556, 3557, 3557, 3558, 3564, 3566, 3585, 3593, 3596, 3597, 3598], "A": [54, 54, 54, 54, 70, 70, 96, 96, 100, 100, 102, 102, 102, 102, 118, 118, 118, 118, 130, 130, 133, 133, 133, 133, 145, 145, 145, 145, 154, 154, 157, 157, 157, 157, 157, 157, 174, 174, 174, 174, 182, 182, 206, 206, 206, 206, 214, 214, 227, 227, 227, 227, 238, 238, 238, 238, 245, 245, 259, 259, 260, 260, 260, 260, 264, 264, 264, 264, 283, 283, 283, 283, 311, 311, 322, 322, 322, 322, 370, 370, 370, 370, 371, 371, 371, 371, 375, 375, 386, 386, 386, 386, 415, 415, 449, 449, 449, 449, 453, 453, 461, 461, 461, 461, 464, 464, 464, 464, 525, 525, 525, 525, 572, 572, 584, 584, 588, 588, 616, 616, 616, 616, 622, 622, 622, 622, 622, 622, 631, 631, 659, 659, 659, 659, 675, 675, 729, 729, 729, 729, 760, 760, 760, 760, 763, 763, 836, 836, 863, 863, 863, 863, 1014, 1014, 1015, 1015, 1050, 1050, 1050, 1050, 1054, 1054, 1067, 1067, 1072, 1072, 1072, 1072, 1151, 1151, 1151, 1151, 1160, 1160, 1165, 1165, 1165, 1165, 1210, 1210, 1656, 1656, 1656, 1656, 1699, 1699, 3516, 3516, 3516, 3516, 3528, 3528, 3528, 3528, 3545, 3545, 3555, 3555, 3555, 3555, 3557, 3557, 3557, 3557, 3557, 3557, 3593, 3593, 3619, 3619], "L": [63, 63, 84, 84, 88, 88, 88, 88, 90, 90, 99, 99, 111, 111, 119, 119, 129, 129, 131, 131, 134, 134, 138, 138, 140, 140, 146, 146, 151, 151, 158, 158, 160, 160, 163, 163, 167, 167, 171, 171, 180, 180, 208, 208, 211, 211, 222, 222, 224, 224, 229, 229, 236, 236, 239, 239, 240, 240, 254, 254, 259, 259, 264, 264, 264, 264, 271, 271, 280, 280, 282, 282, 284, 284, 322, 322, 328, 328, 367, 367, 368, 368, 372, 372, 372, 372, 389, 389, 389, 389, 397, 397, 412, 412, 417, 417, 446, 446, 453, 453, 456, 456, 459, 459, 469, 469, 470, 470, 521, 521, 529, 529, 566, 566, 582, 582, 603, 603, 617, 617, 620, 620, 620, 620, 623, 623, 624, 624, 626, 626, 639, 639, 685, 685, 695, 695, 719, 719, 720, 720, 760, 760, 767, 767, 768, 768, 836, 836, 864, 864, 867, 867, 1014, 1014, 1015, 1015, 1028, 1028, 1045, 1045, 1049, 1049, 1073, 1073, 1086, 1086, 1107, 1107, 1141, 1141, 1147, 1147, 1149, 1149, 1164, 1164, 1170, 1170, 1199, 1199, 1655, 1655, 1660, 1660, 1698, 1698, 3516, 3516, 3516, 3516, 3528, 3528, 3531, 3531, 3544, 3544, 3551, 3551, 3555, 3555, 3557, 3557, 3559, 3559, 3574, 3574, 3588, 3588, 3606, 3606]}, "dispersion_cm-1": {"(ζ, 0, 0)": {"ζ = 0": [0, 0, 0, 61, 85, 88, 88, 88, 92, 92, 100, 112, 112, 117, 117, 123, 124, 124, 125, 128, 130, 130, 130, "…", 3586, 3591, 3593, 3599, 3610], "ζ = 1/4*": [34, 41, 63, 67, 87, 88, 88, 93, 95, 96, 102, 103, 107, 112, 117, 119, "…", 3586, 3592, 3593, 3598, 3606], "ζ = 1/2": [52, 70, 76, 86, 87, 88, 90, 92, 93, 94, 107, 107, 109, 114, 114, "…", 3585, 3593, 3596, 3597, 3598]}, "(ζ, ζ, 0)": {"ζ = 0": [0, 0, 0, 61, 85, 88, 88, 88, 92, 92, 100, 112, 112, 117, 117, 123, 124, 124, 125, 128, 130, 130, 130, "…", 3586, 3591, 3593, 3599, 3610], "ζ = 1/3*": [76, 76, 76, 85, 86, 86, 91, 91, 95, 95, 101, 107, 107, 115, 115, 116, 116, 116, 118, 125, 128, 134, 134, "…", 3566, 3567, 3584, 3595, 3595, 3597, 3597], "ζ = 1/2": [52, 70, 76, 86, 87, 88, 90, 92, 93, 94, 107, 107, 109, 114, 114, "…", 3585, 3593, 3596, 3597, 3598]}, "(0, 0, ζ)": {"ζ = 0": [0, 0, 0, 61, 85, 88, 88, 88, 92, 92, 100, 112, 112, 117, 117, 123, 123, 124, 124, 128, 130, 130, 130, 133, "…", 3559, 3593, 3599, 3610, 3624], "ζ = 1/4*": [28, 28, 54, 63, 76, 76, 79, 93, 95, 95, 99, 110, 110, 116, 116, 121, 121, 126, 129, 129, 129, 130, "…", 3558, 3593, 3596, 3614, 3623], "ζ = 1/2": [54, 54, 54, 54, 70, 70, 96, 96, 100, 100, 102, 102, 102, 102, 118, 118, 118, 118, 130, 130, 133, 133, 133, 133, 145, 145, 145, 145, 154, 154, 157, 157, 157, 157, 157, 157, 174, 174, 174, 174, 182, 182, 206, 206, 206, 206, "…", 3555, 3555, 3555, 3555, 3557, 3557, 3557, 3557, 3557, 3557, 3593, 3593, 3619, 3619]}}, "density_of_states": {"bin_width_cm-1": 200, "percent_of_modes": [20, 23, 12, 14, 3, 13, 1, 0, 3, 0, 0, 0, 0, 0, 0, 0, 0, 11, 1]}, "mean_frequency_cm-1": 871, "mean_frequency_by_element_cm-1": {"Ca": 208, "Ge": 278, "H": 1694, "S": 689, "O": 462}, "debye_temperature_of_the_mean_frequency_K": 1670, "widest_gap_cm-1": 1816, "branch_groups": [{"branches": 42, "range_cm-1": [0, 193], "kinetic_energy_percent": {"O": 65, "Ca": 18}}, {"branches": 66, "range_cm-1": [200, 484], "kinetic_energy_percent": {"O": 68, "Ca": 16, "H": 13}}, {"branches": 4, "range_cm-1": [507, 547], "kinetic_energy_percent": {"O": 72, "Ge": 19}}, {"branches": 34, "range_cm-1": [554, 786], "kinetic_energy_percent": {"H": 51, "O": 40}}, {"branches": 2, "range_cm-1": [826, 843], "kinetic_energy_percent": {"H": 93}}, {"branches": 4, "range_cm-1": [853, 879], "kinetic_energy_percent": {"H": 91}}, {"branches": 4, "range_cm-1": [1014, 1015], "kinetic_energy_percent": {"O": 99}}, {"branches": 12, "range_cm-1": [1026, 1114], "kinetic_energy_percent": {"H": 75, "O": 17}}, {"branches": 12, "range_cm-1": [1129, 1223], "kinetic_energy_percent": {"O": 47, "S": 35, "H": 19}}, {"branches": 4, "range_cm-1": [1651, 1663], "kinetic_energy_percent": {"H": 92}}, {"branches": 2, "range_cm-1": [1698, 1700], "kinetic_energy_percent": {"H": 91}}, {"branches": 4, "range_cm-1": [3516, 3517], "kinetic_energy_percent": {"H": 93}}, {"branches": 4, "range_cm-1": [3527, 3532], "kinetic_energy_percent": {"H": 96}}, {"branches": 16, "range_cm-1": [3544, 3624], "kinetic_energy_percent": {"H": 94}}], "zero_point_energy_meV_per_atom": 161.9, "vibrational_free_energy_meV_per_atom": {"50 K": 162, "100 K": 161, "200 K": 154, "298 K": 142, "600 K": 79, "1000 K": -50}, "vibrational_entropy_J_per_K_mol_atoms": {"50 K": 0.9, "100 K": 3.5, "200 K": 9.1, "298 K": 14.1, "600 K": 25.6, "1000 K": 35.8}, "isochoric_heat_capacity_J_per_K_mol_atoms": {"50 K": 2.1, "100 K": 5.7, "200 K": 10.8, "298 K": 14.0, "600 K": 18.8, "1000 K": 21.1}, "isochoric_specific_heat_at_298_K_J_per_g_K": 0.905, "mean_on_site_force_constant_N_per_m": {"Ca": 122, "Ge": 476, "H": 271, "S": 1265, "O": 414}, "rms_displacement_along_one_axis_at_298_K_Å": {"Ca": 0.092, "Ge": 0.075, "H": 0.17, "S": 0.084, "O": 0.115}, "rms_displacement_along_one_axis_at_0_K_Å": {"Ca": 0.05, "Ge": 0.037, "H": 0.14, "S": 0.043, "O": 0.065}, "rms_displacement_by_axis_at_298_K_Å": {"Ca": {"c": 0.084, "perpendicular to c": 0.096}, "Ge": {"c": 0.063, "perpendicular to c": 0.081}, "H": {"c": 0.156, "perpendicular to c": 0.177}, "S": {"c": 0.074, "perpendicular to c": 0.089}, "O": {"c": 0.099, "perpendicular to c": 0.122}}}, "ground_state": {"method": "r²SCAN", "program": "dft", "energy_above_hull_meV_per_atom": 0, "magnetic_order": "none"}, "notes_on_the_results": {"notes": ["The zone's boundary is listed only where a wave doubles the cell. The softest mode there has 55% of its kinetic energy on O, 19% on Ca and 16% on Ge, and moves the atoms mostly perpendicular to c. O moves furthest."]}, "run_times": {"this_property": ["r²SCAN single point, 102 runs: from 17 s (70 atoms, 48 k-points) to 3.5 min (140 atoms, 24 k-points) on 16 vCPUs, summing to 1.9 h.", "r²SCAN DFPT permittivity and Born charges with their ground state (70 atoms, 3×3×3 k-mesh, further k-points of its own for the field's response): 39 s on 16 vCPUs (AMD EPYC).", "phonopy, phonon spectrum and thermal properties from given force constants (70 atoms): 24 s on 4 vCPUs (AMD EPYC).", "phonopy, phonon density of states from given force constants (70 atoms): 8 s on 4 vCPUs (AMD EPYC).", "phonopy, phonon dispersion from given force constants (70 atoms): 4 s on 4 vCPUs (AMD EPYC).", "Together these used 30 vCPU-hours."]}}